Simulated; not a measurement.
{"formula": "C30H37NO6", "space_group": "P1", "property": "orbital make-up of the electronic states", "method": {"name": "r²SCAN+rVV10, with Löwdin's projections of the states", "program": "our DFT code", "known_error": "In our tests on 61 crystals, our DFT code and VASP agreed within 0.05 eV on a centre and 1 point on a share nine times in ten, but another choice of orbitals often changes a share by 10 to 60% of itself, and typically moves a centre by 0.1 eV, or by 0.3 for an early metal's d and 0.7 for a metal's p."}, "notes": ["Our DFT code projects the states on free atoms' orbitals, made orthogonal by Löwdin's method, and our own script averages over energy, so counts and shares are approximate.", "A shell's centre is the mean energy of the middle 80% of its filled states, over all its element's atoms, and its marks are the means around their 10% and 90% points. Its count includes its share of the bonds, so a formally empty shell has one too.", "What a shell has below the lowest energy that is counted, as in the 2s bands of N, O and F, is left out, so its count can be short.", "Energies are from the valence-band top, and states are counted down to −12 eV. A shell may have gaps between its marks, so its centre is a mean and needn't be a level. Weight in a distant band can pull a mark far out, and the centre too.", "The shares of the highest filled and the lowest empty state are means over any states that are degenerate with them. Those within 0.3 eV can differ, since a flatter band nearby can outweigh that state.", "The rest of the states lies in shells that aren't named, such as most elements' outer s, or in no orbital, as between the atoms.", "The remaining notes are on the crystal's structure and ground state.", "In a crystal of molecules, the gap in r²SCAN+rVV10 was typically 35 to 45% narrower than by G₀W₀ in our tests."], "structure": {"cell": {"a": 8.192, "b": 8.656, "c": 10.362, "alpha": 78.39, "beta": 67.97, "gamma": 61.96}, "sites": [["C", "1a", 0, 0, 0], ["C", "1a", -0.0015, 0.4451, 0.8515], ["C", "1a", 0.0637, 0.7477, 0.2129], ["C", "1a", 0.0633, 0.3386, 0.5019], ["C", "1a", 0.0681, 0.4235, 0.6153], ["C", "1a", 0.1084, 0.5597, 0.8192], ["C", "1a", 0.125, 0.6442, 0.6689], ["C", "1a", 0.1336, 0.0531, 0.3479], ["C", "1a", 0.1724, 0.8462, 0.9756], ["C", "1a", 0.2061, 0.7205, 0.0821], ["C", "1a", 0.2102, 0.5035, 0.5641], ["C", "1a", 0.2535, 0.157, 0.2875], ["C", "1a", 0.2669, 0.2343, 0.4013], ["C", "1a", 0.2969, 0.1926, 0.7592], ["C", "1a", 0.3081, 0.4471, 0.8388], ["C", "1a", 0.3559, 0.4653, 0.4413], ["C", "1a", 0.3827, 0.3438, 0.3408], ["C", "1a", 0.4174, 0.0319, 0.6698], ["C", "1a", 0.4239, 0.2809, 0.7543], ["C", "1a", 0.4655, 0.0054, 0.0767], ["C", "1a", 0.5, 0.5379, 0.3983], ["C", "1a", 0.6778, 0.1939, 0.1583], ["C", "1a", 0.7202, 0.6178, 0.2123], ["C", "1a", 0.7993, 0.5431, 0.8323], ["C", "1a", 0.8605, 0.029, 0.1327], ["C", "1a", 0.8638, 0.5863, 0.6769], ["C", "1a", 0.8915, 0.901, 0.2384], ["C", "1a", 0.9196, 0.738, 0.655], ["C", "1a", 0.9302, 0.1631, 0.4436], ["C", "1a", 0.9447, 0.2325, 0.5607], ["H", "1a", 0.0142, 0.1228, 0.6254], ["H", "1a", 0.0261, 0.6701, 0.8895], ["H", "1a", 0.0874, 0.651, 0.2967], ["H", "1a", 0.1252, 0.0037, 0.2629], ["H", "1a", 0.1869, 0.2647, 0.2183], ["H", "1a", 0.2111, 0.9397, 0.4069], ["H", "1a", 0.2799, 0.8234, 0.8724], ["H", "1a", 0.2529, 0.1435, 0.8667], ["H", "1a", 0.2838, 0.4123, 0.95], ["H", "1a", 0.3424, 0.6018, 0.063], ["H", "1a", 0.347, 0.6989, 0.6014], ["H", "1a", 0.326, 0.9813, 0.6556], ["H", "1a", 0.3485, 0.1228, 0.4581], ["H", "1a", 0.3512, 0.4178, 0.2474], ["H", "1a", 0.3934, 0.5223, 0.8117], ["H", "1a", 0.3852, 0.1233, 0.0228], ["H", "1a", 0.4123, 0.9076, 0.0855], ["H", "1a", 0.4952, 0.3101, 0.6464], ["H", "1a", 0.5096, 0.0575, 0.5683], ["H", "1a", 0.5159, 0.9293, 0.722], ["H", "1a", 0.5422, 0.187, 0.7947], ["H", "1a", 0.6207, 0.9535, 0.0152], ["H", "1a", 0.659, 0.7484, 0.2505], ["H", "1a", 0.702, 0.661, 0.8937], ["H", "1a", 0.7289, 0.4556, 0.8594], ["H", "1a", 0.7647, 0.6207, 0.0995], ["H", "1a", 0.7601, 0.6082, 0.6254], ["H", "1a", 0.7804, 0.9229, 0.34], ["H", "1a", 0.7992, 0.3151, 0.6284], ["H", "1a", 0.8438, 0.5295, 0.2484], ["H", "1a", 0.8207, 0.8401, 0.7317], ["H", "1a", 0.8498, 0.2723, 0.3835], ["H", "1a", 0.8463, 0.0861, 0.486], ["H", "1a", 0.9302, 0.7997, 0.551], ["H", "1a", 0.9724, 0.0983, 0.9173], ["H", "1a", 0.9957, 0.3787, 0.9538], ["H", "1a", 0.9846, 0.4498, 0.4411], ["O", "1a", 0.2055, 0.763, 0.6434], ["O", "1a", 0.4482, 0.0469, 0.2076], ["O", "1a", 0.5548, 0.5758, 0.4774], ["O", "1a", 0.5732, 0.5539, 0.2603], ["O", "1a", 0.5879, 0.2212, 0.296], ["O", "1a", 0.6187, 0.2919, 0.0677], ["N", "1a", 0.102, 0.3126, 0.7438]], "relaxed_in": "r²SCAN+rVV10", "starting_structure": "a measured one from the Crystallography Open Database"}, "values": {"filled_shells": {"C 2p": {"electrons_per_atom": 2.8, "centre_eV": -5.21, "lower_mark_eV": -9.4, "upper_mark_eV": -2.1}, "H 1s": {"electrons_per_atom": 0.7, "centre_eV": -5.41, "lower_mark_eV": -9.9, "upper_mark_eV": -2.6}, "O 2p": {"electrons_per_atom": 4.4, "centre_eV": -4.33, "lower_mark_eV": -8.4, "upper_mark_eV": -1.4}, "N 2p": {"electrons_per_atom": 3.5, "centre_eV": -3.65, "lower_mark_eV": -9.5, "upper_mark_eV": 0.0}}, "shares_within_0.3_eV_of_the_valence_band_top_percent": {"N 2p": 56, "C 2p": 28, "H 1s": 6, "O 2p": 2, "the rest": 8}, "shares_within_0.3_eV_of_the_conduction_band_bottom_percent": {"C 2p": 74, "O 2p": 17, "N 2p": 2, "H 1s": 2, "the rest": 5}, "shares_of_the_highest_filled_state_percent": {"N 2p": 56, "C 2p": 29, "H 1s": 5, "O 2p": 2, "the rest": 7}, "shares_of_the_lowest_empty_state_percent": {"C 2p": 74, "O 2p": 18, "H 1s": 2, "N 2p": 2, "the rest": 5}}, "ground_state": {"method": "r²SCAN+rVV10", "program": "our DFT code", "energy_above_hull_meV_per_atom": 168, "magnetic_order": "none"}, "notes_on_the_results": {"notes": ["The remaining notes are on the crystal's structure and ground state.", "Its volume ends 5% smaller than in the measured structure from which it began. The calculation leaves out thermal and zero-point expansion."]}, "run_times": {"this_property": ["Our DFT code, r²SCAN+rVV10 single point with density of states (74 atoms, 48 k-points, 384-point k-mesh for the density of states): 16 min on 16 vCPUs (Intel Xeon)."]}}